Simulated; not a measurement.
{"formula": "K2BaMnV2O8", "space_group": "P-3m1", "property": "phonon spectrum", "method": {"name": "harmonic phonons by finite displacements in r²SCAN+U", "program": "Our DFT code for the forces and phonopy 4.13 for the interpolation, with our own scripts for the force constants and sums", "known_error": "In our tests of r²SCAN, 11 of 136 crystals with a measured structure had an imaginary mode, and in 7 crystals whose lowest mode was at 20i to 73i cm⁻¹, VASP's lay within 9 cm⁻¹ of it."}, "notes": ["The force constants are from frozen waves at 4 distinct wavevectors, on a superlattice that is at least 11 Å across.", "The LO–TO splitting is from Born charges and ε∞ found by perturbation theory in our DFT code with PBEsol+U, on the crystal as relaxed in PBEsol+U, with a U of 3.9 eV on Mn and 2.4 eV on V, so the longitudinal modes and the highest frequency are less sure than the rest.", "The optical frequencies at Γ are without the shift of the longitudinal modes.", "The zone's boundary is listed only where a wave doubles the cell.", "The dispersion's lines are in the reciprocal axes of the conventional cell, and run from Γ up to the wave that doubles the primitive cell. A point with * is interpolated, which is least sure for the lowest branches, and can make a real mode imaginary. At ζ = 0 the longitudinal modes have their shift for that direction.", "A negative frequency is an imaginary one.", "The remaining notes are on the crystal's structure and ground state.", "In our tests on oxides of divalent Mn or Ni, the gap in r²SCAN with a U was mostly too narrow, by up to 1.8 eV.", "r²SCAN+U can choose the wrong magnetic order, or give one to a crystal that really has none."], "caution": "Some of these results are doubtful; see the notes after them.", "values": {"has_imaginary_modes": true, "most_imaginary_frequency_cm-1": -36, "most_imaginary_at": "A", "highest_frequency_cm-1": 961, "optical_frequencies_at_gamma_cm-1": [15, 15, 102, 102, 119, 122, 122, 132, 135, 135, 144, 155, 160, 160, 166, 166, 185, 195, 195, 222, 241, 328, 328, 340, 340, 376, 376, 381, 381, 385, 404, 766, 766, 786, 786, 834, 859, 901, 913], "highest_longitudinal_frequency_at_gamma_cm-1": 955, "frequencies_at_zone_boundary_cm-1": {"A": [-36, -36, 64, 64, 72, 72, 107, 112, 112, 127, 133, 154, 154, 154, 163, 163, 165, 165, 173, 177, 198, 198, 214, 263, 330, 330, 331, 331, 371, 371, 390, 390, 390, 411, 763, 763, 789, 789, 856, 858, 916, 961], "L": [24, 59, 77, 95, 97, 110, 125, 130, 132, 136, 137, 143, 145, 151, 164, 179, 183, 198, 202, 202, 203, 204, 216, 217, 312, 329, 335, 358, 363, 368, 368, 374, 383, 397, 765, 788, 823, 826, 830, 877, 909, 915], "M": [34, 40, 65, 76, 99, 102, 109, 117, 124, 128, 137, 148, 151, 153, 154, 179, 187, 203, 204, 204, 205, 213, 220, 231, 311, 328, 331, 341, 346, 375, 378, 392, 396, 403, 766, 787, 810, 821, 841, 896, 898, 904]}, "dispersion_cm-1": {"(ζ, 0, 0)": {"ζ = 0": [0, 0, 0, 15, 46, 102, 102, 119, 122, 122, 132, 135, 135, 144, 155, 160, 166, 166, 170, 185, 195, 222, 241, 258, 328, 330, 340, 340, 376, 379, 381, 381, 385, 404, 766, 766, 786, 834, 859, 884, 901, 913], "ζ = 1/4*": [28, 42, 45, 61, 81, 108, 110, 114, 124, 134, 136, 140, 144, 145, 154, 162, 175, 177, 183, 192, 203, 210, 230, 251, 320, 331, 338, 341, 360, 378, 380, 383, 394, 401, 766, 783, 787, 835, 847, 894, 899, 907], "ζ = 1/2": [34, 40, 65, 76, 99, 102, 109, 117, 124, 128, 137, 148, 151, 153, 154, 179, 187, 203, 204, 204, 205, 213, 220, 231, 311, 328, 331, 341, 346, 375, 378, 392, 396, 403, 766, 787, 810, 821, 841, 896, 898, 904]}, "(ζ, ζ, 0)": {"ζ = 0": [0, 0, 0, 15, 46, 102, 102, 119, 122, 122, 132, 135, 135, 144, 155, 160, 166, 166, 170, 185, 195, 222, 241, 258, 328, 330, 340, 340, 376, 379, 381, 381, 385, 404, 766, 766, 786, 834, 859, 884, 901, 913], "ζ = 1/3*": [29, 42, 42, 94, 101, 101, 120, 120, 129, 140, 142, 142, 166, 166, 171, 171, 182, 182, 192, 207, 207, 209, 224, 224, 314, 331, 331, 349, 357, 367, 367, 391, 391, 404, 783, 783, 814, 827, 827, 896, 896, 903], "ζ = 1/2": [34, 40, 65, 76, 99, 102, 109, 117, 124, 128, 137, 148, 151, 153, 154, 179, 187, 203, 204, 204, 205, 213, 220, 231, 311, 328, 331, 341, 346, 375, 378, 392, 396, 403, 766, 787, 810, 821, 841, 896, 898, 904]}, "(0, 0, ζ)": {"ζ = 0": [0, 0, 0, 15, 15, 102, 102, 122, 122, 132, 132, 135, 135, 144, 155, 160, 160, 166, 166, 190, 195, 195, 222, 289, 328, 328, 340, 340, 376, 376, 381, 381, 403, 404, 766, 766, 786, 786, 855, 859, 913, 955], "ζ = 1/4*": [-24, -24, 35, 35, 67, 95, 95, 112, 112, 132, 133, 148, 148, 155, 157, 162, 162, 165, 165, 185, 196, 196, 218, 278, 328, 328, 336, 336, 373, 373, 387, 387, 395, 409, 764, 764, 787, 787, 856, 859, 914, 958], "ζ = 1/2": [-36, -36, 64, 64, 72, 72, 107, 112, 112, 127, 133, 154, 154, 154, 163, 163, 165, 165, 173, 177, 198, 198, 214, 263, 330, 330, 331, 331, 371, 371, 390, 390, 390, 411, 763, 763, 789, 789, 856, 858, 916, 961]}}, "density_of_states": {"bin_width_cm-1": 50, "percent_of_modes": [4, 7, 19, 17, 9, 0, 9, 14, 1, 0, 0, 0, 0, 0, 0, 6, 6, 3, 4, 0], "percent_imaginary": 0.4}, "mean_frequency_cm-1": null, "zero_point_energy_meV_per_atom": null, "vibrational_entropy_J_per_K_mol_atoms": null, "isochoric_heat_capacity_J_per_K_mol_atoms": null}, "structure": {"cell": {"a": 5.707, "c": 7.367}, "sites": [["K", "2d", "1/3", "2/3", 0.3442], ["Ba", "1a", 0, 0, 0], ["Mn", "1b", 0, 0, 0.5], ["V", "2d", "1/3", "2/3", 0.7695], ["O", "2d", "1/3", "2/3", 0.9968], ["O", "6i", 0.1697, 0.8303, 0.6877]], "relaxed_in": "r²SCAN+U (U = 1.7 eV on Mn and 1 eV on V)", "starting_structure": "a measured one from the Crystallography Open Database"}, "ground_state": {"method": "r²SCAN+U", "program": "our DFT code", "energy_above_hull_meV_per_atom": 0, "magnetic_order": "ferromagnetic", "kind_of_order_is_decided_in_this_method": false}, "notes_on_the_results": {"notes": ["There are imaginary modes at 1 of the 4 wavevectors that were calculated. The lowest calculated mode is 36i cm⁻¹ at A. It has 57% of its kinetic energy on Ba and 42% on O, and moves the atoms mostly perpendicular to c. O moves furthest. So the crystal would distort at 0 K, unless zero-point motion prevents it. Heat can make such a structure stable, which harmonic phonons can't show.", "The sums over the modes don't count as values, since they need every mode to be real. With every imaginary mode, which is 0.4% of all, taken as a real one of the same size, the sums over the zone give a mean frequency of 328 cm⁻¹, a zero-point energy of 61.0 meV per atom, and at 298 K an entropy of 25.2 and a heat capacity of 19.7 J/(K·mol of atoms). The lowest gap in the spectrum runs from 289 to 311 cm⁻¹.", "The forces are those of its calculated ferromagnetic order at 0 K.", "The remaining notes are on the crystal's structure and ground state.", "The magnetic order is undecided, since the lowest states are too close to rank with confidence.", "The gap depends on the order: in r²SCAN+U and on the same k-points, another state, with opposed spins and no net moment, has a gap that is 0.05 eV wider."]}, "run_times": {"this_property": ["Our DFT code, r²SCAN+U single point (14 atoms, 144 k-points, spin-polarised): 20 s on 4 vCPUs (AMD EPYC).", "Our DFT code, r²SCAN+U single point, 48 runs (spin-polarised): from 18 s (14 atoms, 144 k-points) to 53 s (28 atoms, 72 k-points) on 16 vCPUs (AMD EPYC), summing to 29 min.", "Our DFT code, PBEsol+U single point, 2 runs (14 atoms, spin-polarised): 8 s (48 k-points) and 17 s (240 k-points) on 4 vCPUs (AMD EPYC).", "Our DFT code, PBEsol+U relaxation (14 atoms, 48 k-points, spin-polarised, 6 steps): 15 s on 4 vCPUs (AMD EPYC).", "Our DFT code, PBEsol+U single point with band energies (14 atoms, 240 k-points, bands at 39 k-points, spin-polarised): 10 s on 16 vCPUs (AMD EPYC).", "Our DFT code, PBEsol+U single point with band energies (14 atoms, 240 k-points, bands at 14 k-points, spin-polarised): 20 s on 4 vCPUs (AMD EPYC).", "Our DFT code, PBEsol+U DFPT permittivity and Born charges with their ground state (14 atoms, 48 k-points, further k-points of its own for the field's response, spin-polarised): 20 s on 16 vCPUs (AMD EPYC).", "phonopy, phonon spectrum and thermal properties from given force constants (14 atoms): 5 s on 4 vCPUs (AMD EPYC).", "phonopy, phonon density of states from given force constants (14 atoms): 3 s on 4 vCPUs (AMD EPYC).", "phonopy, phonon dispersion from given force constants (14 atoms): 2 s on 4 vCPUs (AMD EPYC).", "Together these used 8.1 vCPU-hours."]}}